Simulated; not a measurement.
{"formula": "TaCoSi", "space_group": "P2_1/m", "property": "Bader charges", "method": {"name": "r²SCAN, with Bader's analysis of the density", "program": "our DFT code", "known_error": "In our tests on over 100 crystals, our DFT code's and VASP's mean charges of an element differed by 0.01 e in the median, and by about 0.3 e at most, in perchlorates, where our DFT code's match a calculation with all the electrons."}, "notes": ["Sites are numbered by element in the order of the structure's list, and are given only where an element's atoms differ by 0.05 e or more.", "A Bader charge is not an oxidation state: in a salt it's usually smaller, and in an alloy it also counts how the atoms share the space.", "Our own script averages the atoms' charges, and gives any maximum of the density on a bond between two like atoms of a non-metal or metalloid to those atoms.", "Electrons between the atoms, as in an electride, count as an atom's unless the density has a maximum there.", "The values leave out spin–orbit coupling.", "The remaining notes are on the crystal's structure and ground state.", "r²SCAN puts the magnetic metals Cr, Fe and Co too low in energy beside many of their compounds, so one that has been made can seem unstable, most of all where that element is among its competing phases."], "caution": "The crystal's structure or ground state is in some doubt; see the notes after the results.", "values": {"mean_charges_e": {"Ta": 1.25, "Co": -0.6, "Si": -0.65}, "charges_of_unlike_sites_e": {"Ta1": 1.3, "Ta2": 1.22, "Ta3": 1.23, "Co1": -0.57, "Co2": -0.68, "Co3": -0.55, "Si1": -0.49, "Si2": -0.84, "Si3": -0.63}, "mean_basin_volumes_Å3": {"Ta": 13.4, "Co": 12.1, "Si": 13.7}}, "structure": {"cell": {"a": 6.14, "b": 3.646, "c": 10.516, "beta": 90.08}, "sites": [["Ta", "2e", 0.0146, 0.25, 0.2044], ["Ta", "2e", 0.5202, 0.25, 0.1209], ["Ta", "2e", 0.6534, 0.25, 0.4252], ["Co", "2e", 0.0091, 0.25, 0.5911], ["Co", "2e", 0.1417, 0.25, 0.9577], ["Co", "2e", 0.6448, 0.25, 0.7065], ["Si", "2e", 0.2251, 0.25, 0.4124], ["Si", "2e", 0.276, 0.25, 0.7479], ["Si", "2e", 0.7716, 0.25, 0.9218]], "relaxed_in": "r²SCAN", "starting_structure": "a calculated one from the Alexandria database"}, "ground_state": {"method": "r²SCAN", "program": "our DFT code", "energy_above_hull_meV_per_atom": 43, "magnetic_order": "none"}, "notes_on_the_results": {"notes": ["The remaining notes are on the crystal's structure and ground state.", "The crystal lies 43 meV per atom above another structure of this formula, one from the Materials Project in space group Pnma."]}, "run_times": {"this_property": ["Our DFT code, r²SCAN single point with Bader charges (18 atoms, 360 k-points): 39 s on 16 vCPUs (Intel Xeon)."]}}